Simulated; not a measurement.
{"formula": "MnTa2Te4", "space_group": "C2/m", "property": "orbital make-up of the electronic states", "method": {"name": "r²SCAN, with Löwdin's projections of the states", "program": "our DFT code", "known_error": "In our tests on 61 crystals, our DFT code and VASP agreed within 0.05 eV on a centre and 1 point on a share nine times in ten, but another choice of orbitals often changes a share by 10 to 60% of itself, and typically moves a centre by 0.1 eV, or by 0.3 for an early metal's d and 0.7 for a metal's p."}, "notes": ["Our DFT code projects the states on free atoms' orbitals, made orthogonal by Löwdin's method, and our own script averages over energy, so counts and shares are approximate.", "A shell's centre is the mean energy of the middle 80% of its filled states, over all its element's atoms, and its marks are the means around their 10% and 90% points. Its count includes its share of the bonds, so a formally empty shell has one too.", "Energies are from the Fermi level, and states are counted down to −12 eV, or −17 for Ta 5d, Te 5s and Te 5p. A shell may have gaps between its marks, so its centre is a mean and needn't be a level. Weight in a distant band can pull a mark far out, and the centre too.", "Densities of states are of both spins, and are converged to about 5%, except beside narrow peaks and in dips. Those at the Fermi level are averaged over about 0.1 eV, so beside a steep edge they take in its tail.", "The rest of the states lies in shells that aren't named, such as most elements' outer s, or in no orbital, as between the atoms. Most metals' empty p shells aren't projected on, so their neighbours' counts and shares take in part of that weight.", "These states are calculated without spin–orbit coupling, which would split Ta 5d and Te 5p.", "The remaining notes are on the crystal's structure and ground state.", "r²SCAN can give a metal moments that are too large, or that the real one lacks, and can choose the wrong order."], "values": {"filled_shells": {"Mn 3d": {"electrons_per_atom": 5.4, "centre_eV": -3.72, "lower_mark_eV": -4.8, "upper_mark_eV": -1.8}, "Ta 5d": {"electrons_per_atom": 4.1, "centre_eV": -2.42, "lower_mark_eV": -6.9, "upper_mark_eV": -0.5}, "Te 5s": {"electrons_per_atom": 1.8, "centre_eV": -11.85, "lower_mark_eV": -12.7, "upper_mark_eV": -8.4}, "Te 5p": {"electrons_per_atom": 4.4, "centre_eV": -3.54, "lower_mark_eV": -5.7, "upper_mark_eV": -1.3}}, "states_at_the_fermi_level_per_eV_per_atom": 0.3, "mean_states_per_eV_per_atom_in_ranges_from_the_fermi_level": {"−1.5 to 0 eV": 0.55, "−0.3 to 0 eV": 0.39, "0 to 0.3 eV": 0.29, "0 to 1.5 eV": 0.43}, "shares_at_the_fermi_level_percent": {"Ta 5d": 61, "Te 5p": 30, "Mn 3d": 5, "Te 5s": 1, "the rest": 3}, "states_at_the_fermi_level_per_eV_per_atom_of_its_element": {"Mn 3d": 0.1, "Ta 5d": 0.64, "Te 5s": 0.006, "Te 5p": 0.16}}, "structure": {"cell": {"a": 15.275, "b": 3.752, "c": 6.735, "beta": 115.69}, "sites": [["Mn", "2a", 0, 0, 0], ["Ta", "4i", 0.2541, 0, 0.3281], ["Te", "4i", 0.1031, 0, 0.4528], ["Te", "4i", 0.3552, 0, 0.02]], "relaxed_in": "r²SCAN", "starting_structure": "a calculated one from the Alexandria database"}, "ground_state": {"method": "r²SCAN", "program": "our DFT code", "energy_above_hull_meV_per_atom": 52, "magnetic_order": "antiferromagnetic"}, "notes_on_the_results": {"notes": ["Within 1.5 eV of the Fermi level the density of states, per eV and atom and averaged over about 0.1 eV, is highest (0.99) at +1.35 eV. Within 1.5 eV of the Fermi level it is lowest (0.14) at +0.55 eV."]}, "run_times": {"this_property": ["Our DFT code, r²SCAN single point with density of states (14 atoms, 10×10×10 k-mesh, 18×18×18 k-mesh for the density of states, spin-polarised): 9.2 min on 16 vCPUs (Intel Xeon)."]}}